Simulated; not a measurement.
{"formula": "La4AsS3", "space_group": "I4/mmm", "property": "electric field gradients and quadrupole couplings", "method": {"name": "r²SCAN+rVV10", "program": "dft", "known_error": "In our tests on 74 crystals, 83 quadrupole couplings of various elements lay typically 10% from the measured ones, and within 25% four times in five, though small ones can be far off."}, "caution": "Some of these results are doubtful; see the notes after them.", "values": {"sites": null}, "structure": {"cell": {"a": 5.951, "c": 11.882}, "sites": [["La", "4c", 0, 0.5, 0], ["La", "4e", 0, 0, 0.2518], ["As", "2a", 0, 0, 0], ["S", "2b", 0, 0, 0.5], ["S", "4d", 0, 0.5, 0.25]], "relaxed_in": "r²SCAN+rVV10", "starting_structure": "a calculated one from the Alexandria database"}, "ground_state": {"method": "r²SCAN+rVV10", "program": "dft", "energy_above_hull_meV_per_atom": 3, "magnetic_order": "none"}, "notes_on_the_results": {"notes": ["The gradients are for atoms at rest. Vzz is the tensor's principal value of largest size, in 10²¹ V/m², and η its asymmetry. C_Q is the size of eQVzz/h, for ⁷⁵As, which has spin 3/2 and Q = +311 mb (Stone, IAEA, INDC(NDS)-0833, 2021). A site's number counts its element's sites in the structure's order. None is given as a value, since a gradient at As didn't settle.", "The gradient at As didn't settle, since its Vzz of about −0.04 changes by 0.05 on a coarser mesh of k-points.", "Vzz at other sites: La1 −8.87, La2 −4.54, S1 −0.02, S2 −0.32.", "At another element's site that isn't called unsure, a coarser mesh of k-points may change the gradient by up to a quarter, or by 0.04 × 10²¹ V/m² where it is small."]}, "run_times": {"this_property": ["r²SCAN+rVV10 single point with electric field gradients, 2 runs (8 atoms): 10 s (972 k-points) and 15 s (2,025 k-points) on 16 vCPUs (AMD EPYC)."]}}